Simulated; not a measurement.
{"formula": "TiSnO3", "space_group": "P2_1/m", "property": "point defect", "of": {"defect": "Ti on Sn's site"}, "method": {"name": "HSE06 supercell at one k-point, with the atoms held where r²SCAN+rVV10 left them after a search in PBEsol, and corrected for its size", "program": "VASP 6.6.1, with our DFT code for the band gap and the permittivities, and pydefect 0.10.1 for the correction"}, "notes": ["Charges from +2 to −4 were calculated, in a supercell of 60 atoms whose images lie 9.6 Å apart. There, at one mean-value k-point, away from Γ, VASP relaxed 28 defect structures with PBEsol, and then, with r²SCAN+rVV10, the best at each charge that the defect held. A relaxation stops, often at its first step in the second functional, once it is predicted to gain under 4 meV more in the first or 8 meV in the second, and that gain is counted. One that runs out of steps may have up to 50 meV left. The size correction (after Kumagai and Oba) uses a static permittivity of 11 to 38 by axis.", "VASP then ran HSE06 on six of the defect's structures and on the perfect cell, with the atoms held. Those are the states that were stable in r²SCAN or might become so, with any other spin that lay lowest in PBEsol but that neither of the two could hold, and the hybrid hasn't tested any other charge. The valence-band top is the perfect cell's highest level, moved by r²SCAN's step from its k-point to the true top, and the gap of 3.1 eV is HSE06's by our DFT code. These values leave out spin–orbit coupling, which hardly changes the ground state's gap.", "Where Ti has a partly filled d or f shell, its levels are less sure, since its structures and spins come from semilocal functionals, and a hybrid too can misplace such a shell.", "Each charge's spin was chosen at a k-point that splits degenerate levels, and in PBEsol unless another came close there, so a higher one may be the true one. Only the nearest neighbours are listed, so longer bonds may be left out.", "The remaining notes are on the crystal's structure and ground state.", "The gap in r²SCAN+rVV10 is typically 20 to 30% too narrow, by our tests."], "caution": "Some of these results are doubtful; see the notes after them.", "values": {"host_band_gap_eV": 3.09, "stable_charges": null, "transition_levels": [{"charges": "+2/+1", "above_valence_band_eV": null, "below_conduction_band_eV": null}, {"charges": "+1/0", "above_valence_band_eV": null, "below_conduction_band_eV": null}, {"charges": "0/-2", "above_valence_band_eV": null, "below_conduction_band_eV": null}, {"charges": "-2/-3", "above_valence_band_eV": 2.77, "below_conduction_band_eV": 0.31}]}, "structure": {"cell": {"a": 6.151, "b": 3.658, "c": 6.702, "beta": 111.4}, "sites": [["Ti", "2e", 0.0178, 0.25, 0.1936], ["Sn", "2e", 0.4196, 0.25, 0.7225], ["O", "2e", 0.0532, 0.25, 0.902], ["O", "2e", 0.3091, 0.25, 0.3865], ["O", "2e", 0.8059, 0.25, 0.3269]], "relaxed_in": "r²SCAN+rVV10", "starting_structure": "a calculated one from the Alexandria database"}, "ground_state": {"method": "r²SCAN+rVV10", "program": "our DFT code", "energy_above_hull_meV_per_atom": 68, "magnetic_order": "none"}, "notes_on_the_results": {"notes": ["The study in r²SCAN has these doubts. A separate search, for the crystal's doping limits, found this defect lower, with a formation energy at the valence-band top of −0.96 eV at a charge of +2 and 0.59 eV at +1. So which charges are stable isn't settled, nor is any level or energy that this undercuts. The hybrid ran only on its structures, so a level beside a charge of +2, +1 and 0 isn't settled here either.", "As the Fermi level rises through the gap, the defect's charge seems to go from +2 to +1, then 0, then −2, then −3. (+2/+1) isn't settled, and came out 1.31 eV above the valence-band top and 1.77 eV below the conduction-band bottom. (+1/0) isn't settled, and came out 2.46 eV above the valence-band top and 0.62 eV below the conduction-band bottom. (0/−2) isn't settled, and came out 2.54 eV above the valence-band top and 0.54 eV below the conduction-band bottom. It takes more than one electron at once (negative U), and there the charge −1 lies 0.16 eV higher. (−2/−3) lies 2.77 eV above the valence-band top and 0.31 eV below the conduction-band bottom.", "Counting from the valence-band top, the study from r²SCAN+rVV10's energies, in the same gap, has (+2/+1) at 1.51 eV; (+1/0) at 2.25 eV; (0/−2) at 2.50 eV; (−2/−3) at 2.58 eV. Not all of that study's levels are settled.", "At a charge of +2, it has 4 O at 1.80 to 2.15 Å, where Sn had 3 O at 2.10 to 2.25 Å, and lies 0.5 Å off the site. At a charge of +1, with one unpaired electron and 92% of the atoms' spin on one Ti, it has 4 O at 1.91 to 2.28 Å, where Sn had 3 O at 2.10 to 2.25 Å, and lies 0.4 Å off the site. At a charge of 0, with two unpaired electrons and 80% of the atoms' spin on two Ti, it has 3 O at 1.89 to 1.93 Å, where Sn had 3 O at 2.10 to 2.25 Å, and lies 0.5 Å off the site. At a charge of −2, with two unpaired electrons and 81% of the atoms' spin on three Ti, it has 5 O at 1.95 to 2.23 Å, where Sn had 3 O at 2.10 to 2.25 Å, and lies 0.4 Å off the site. At a charge of −3, with three unpaired electrons and 81% of the atoms' spin on four Ti, it has 5 O at 1.94 to 2.24 Å, where Sn had 3 O at 2.10 to 2.25 Å, and lies 0.5 Å off the site.", "At a charge of −3, HSE06 leaves a force of 2.2 eV/Å, net of any in the perfect cell, on an atom, so that state might gain up to some tenths of an eV by relaxing.", "In r²SCAN another spin lay about as low at a charge of 0. The hybrid may not have been run with that spin, so such a charge may be more stable than it seems here.", "In the study in r²SCAN, the last electron at a charge of −3 is bound hardly more deeply, if at all, than one that traps itself in the perfect crystal, which gains 0.47 eV with its self-interaction avoided. So it may belong or pass to the host, and that charge may not be stable. In such a compound of Ti, HSE06's gap may be too wide as well as too narrow, and the levels' depths err with it.", "The remaining notes are on the crystal's structure and ground state.", "Another structure of this formula, one from the Materials Project in space group R-3, lies 41 meV per atom below the crystal."], "on_the_method": {"known_error": "This sort of defect wasn't checked systematically, but donors' levels deeper than 0.1 eV were 0.3 eV from measured ones on average, and anion vacancies' 0.5 eV."}}, "run_times": {"this_property": ["Our DFT code, r²SCAN single point, 2 runs (10 atoms): 5 s (80 k-points) and 7 s (270 k-points) on 4 vCPUs (AMD EPYC).", "Our DFT code, r²SCAN single point with band energies, 2 runs (10 atoms, 80 k-points): 5 s (bands at 19 k-points) and 9 s (bands at 138 k-points) on 4 vCPUs (AMD EPYC).", "Our DFT code, HSE06 single point with band energies (10 atoms, 80 k-points, bands at 5 k-points): 61 s on 16 vCPUs (AMD EPYC).", "Our DFT code, r²SCAN single point with band energies (10 atoms, 128 k-points, bands at 4 k-points): 8 s on 4 vCPUs (AMD EPYC).", "Our DFT code, r²SCAN DFPT Γ-point phonons, permittivity and Born charges with their ground state (10 atoms, 96 k-points, further k-points of its own for the field's response): 33 s on 16 vCPUs (Intel Xeon).", "pydefect, finite-size charge corrections, 34 runs: 2 to 4 s each on 4 vCPUs, summing to 78 s.", "Its runs, timed or not, include those on the perfect crystal, and the semilocal search for the defect's structures."]}}